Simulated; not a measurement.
{"film": "amorphous Ga₂O₃", "defect": "one added Cl", "series": "Added Cl atoms in amorphous Ga₂O₃, from site to site", "method": "Plane-wave PAW DFT in our DFT code, at the one k-point (¼, ¼, ¼) and at the film's own fixed lattice. r²SCAN found the structures, with the middle of a smooth cutoff at 330 eV in the searches and then at 540 eV. HSE06, DD-PBE0 and HISS are single points at those structures, at 510 eV. DD-PBE0 has 1/ε∞ = 0.307 of exact exchange, by the film's calculated ε∞, and HISS is a double range-separated hybrid. An even number of electrons was relaxed without spin, and then tested for a lower magnetic state in r²SCAN, but not in the hybrids. \"HSE06, relaxed\" is no single point, but has each structure converged again in HSE06. At each charge DFT relaxed starting structures about the site. Where a first round of those gave a form of the wanted sort, with an even number of electrons, a learned potential proposed more. The lowest form of that sort was taken, which needn't be the lowest in the cell. Where hops were searched, it then settled, step by step, into any lower minimum that it reaches with its charge kept, either over less than 0.2 eV or, if that minimum is no hop away, by a way no higher than its lowest hop. The film wasn't annealed about it. Only the ion Cl⁻ was searched, between the film's atoms or in the place of an O that it pushes out. The first starts lay within about 3.5 Å of the chosen O, and were followed wherever they relaxed to. A formation energy has the Fermi level at the same method's conduction edge, counts Cl from ½Cl₂ at rest, and has Kumagai and Oba's correction for a charge's images. The edges are from a 2×2×2 mesh through Γ. Electrons that spread over more than a quarter of the atoms are the band's, and give no value. Atoms' charges and spins, lengths and harmonic wavenumbers are r²SCAN's, the last with all but the defect's own atoms held. A free energy adds the ideal gases, those atoms' modes and an O₂'s spin states, less the chosen O's three modes for each O of the film that those atoms include or replace, and no other change in the film's vibrations or edges. To see whether the glass itself had relaxed, each of r²SCAN's forms was undone and relaxed, which can miss a gain. A form one hop away wasn't, and may include one. It's the end of a hop that was recorded, and others may end lower. In, Ga and Zn count as bonded to O, F or N within 2.65, 2.35 and 2.5 Å, and to Cl within 0.35 more. Two anions are bonded within 2.1 Å, or 2.3 with Cl. A metal's count of O leaves out an added O₂. Its bond to O is broken or made if it passes that length by 0.15 Å on both sides. Coordinates are in Å from the middle of the defect's anions, or from the O that has most of a lone hole, as are a form's distances to the chosen site and to other forms. The film's change leaves out any atom that is added or taken out, with its bonds.", "film's_making": "The film is modelled by 8 cubic, periodic and stoichiometric cells of 180 atoms, with no surface and no hydrogen of their own. A learned potential cooled each from a melt, at 10 K/ps from 1,900 to 700 K, at no pressure. r²SCAN relaxed the cells to zero pressure, though a cube keeps a shear stress of about 1 GPa, and aged them: it put a vacancy (neutral, and +2) or a proton at each O, or a hydride beside each metal atom, relaxed, undid that and relaxed again, and kept any form that was over 0.04 eV lower with no O–O or metal–metal bond. A wider search can still find lower ones. A sputtered or ALD film isn't made so, and its structure may differ.", "known_errors": "At 30 sites of ten such defects in three compositions, r²SCAN's search was repeated with up to twice the starts and other random shakes. Of their 55 forms, 51 kept their energy within 0.05 eV. The other four differed by 0.3 to 0.5 eV (20 to 35% of r²SCAN's mean gap), two each way, so a search can miss a lower form. In cells four times as large, relaxed again in r²SCAN at the lower cutoff and with no new search, 55 formation energies moved by 0.13 eV, and 39 levels by 0.12 (root mean squares; both about 9% of that gap). Those of charged added O, of two holes and of two trapped electrons moved by up to 0.5. At the same structures, 16 r²SCAN levels differed in VASP by 0.04 eV, and 47 formation energies by 0.08 (root mean squares; 3 and 6% of that gap).", "lab_check": "No energy or level of this defect in an amorphous film was compared with a measurement, so those and their trends with composition are unchecked. In crystals, the enthalpies of making ZnCl₂, GaCl₃ and InCl₃ from their metals' oxides and Cl₂, with O₂ given off, were compared with measured ones, at 298 K and with r²SCAN's harmonic modes. HSE06's were 0.06 eV off for each Cl (a root mean square; 25% of these small enthalpies), within our bar of 0.2 eV, r²SCAN's 28%, DD-PBE0's 24% and HISS's 9%. HSE06's changes between metals were off by 12% of the measured changes, within our bar of 50%. None has dispersion, which would lower these open crystals, so errors may cancel there. HSE06's gap of amorphous InGaZnO₄ is 21% under measured ones, and DD-PBE0's and HISS's are 8 to 9% over.", "cell": {"atoms": "Ga72 O108", "side_Å": 12.91, "film's_density_g/cm³": 5.26}, "site": "cell 6, site 126, an O that was chosen at random, apart from its cell's others", "cell's_gap_eV": {"r²SCAN": 2.29, "HSE06": 3.44, "DD-PBE0": 4.73, "HISS": 4.48, "HSE06, relaxed": 3.45}, "calculated_static_permittivity_in_the_correction": 11.1, "charges": [{"charge": "−1", "starting_structures": "45", "it_is": "a chloride ion", "its_anions": [{"atom": "Cl", "its_metals_(and_how_many_O_each_has)": "Ga at 2.30 Å (4 O), Ga at 2.56 Å (5 O)", "Bader_charge_e": -0.66}], "from_the_chosen_site_Å": 5.68, "film's_change": {"furthest_move": "O by 0.60 Å", "move_over_0.5_Å": "2 O and 1 Ga", "bonds_broken": "3 Ga–O", "bonds_made": "2 Ga–O"}, "atoms_within_3.5_Å_xyz": "Cl 0.00 0.00 0.00; Ga -2.06 -0.33 0.96; Ga 0.14 1.64 -1.97; O -1.19 -1.95 1.53; O 2.54 0.61 0.91; O -1.91 1.69 1.30; O 1.94 1.06 -1.96; Ga 1.50 0.69 2.48; O 1.46 -2.61 0.15; O -0.50 -0.12 -2.97; Ga -0.50 -3.02 0.11; O 0.82 2.88 -0.70; O -1.74 1.80 -1.81; O -3.02 -0.49 -0.63; O -0.56 -2.61 -1.73; Ga 2.75 -1.44 0.90; Ga 2.55 2.00 -0.37; Ga -2.32 2.55 -0.30; O -0.16 0.83 3.39", "its_own_atoms'_wavenumbers_cm⁻¹": [310, 234, 160], "formation_energy_eV": {"r²SCAN": -0.87, "HSE06": -0.85, "DD-PBE0": -1.5, "HISS": -1.51, "HSE06, relaxed": -0.87}, "of_which_the_images'_correction_in_r²SCAN_eV": 0.13, "to_add_for_a_free_energy_eV": {"against": "1 bar of Cl₂", "100 °C": 0.36}}], "note_on_the_runs": "A run of rough relaxations has up to four, with the time of all and the steps of the longest.", "run_times": ["rough r²SCAN relaxations of a search, in our DFT code, 13 runs (180 to 181 atoms): 60 to 1,263 s each on 4 vCPUs (AMD EPYC, Intel Xeon).", "relaxations with a learned potential, and not DFT (181 atoms): 6 s on one shared H100.", "r²SCAN relaxation and single point, in our DFT code, 3 runs (180 to 181 atoms): 176 to 245 s each on 8 vCPUs (AMD EPYC).", "single points in HSE06, DD-PBE0, HISS, with the search for lower states, in our DFT code (181 atoms): 41 s on one H100.", "HSE06 relaxation and single point, in our DFT code (181 atoms): 29 s on one H100.", "r²SCAN force constants by finite differences, in our DFT code, 2 runs (180 to 181 atoms): 253 to 267 s each on 8 vCPUs (AMD EPYC).", "the molecule Cl₂ in each method, with its modes, in our DFT code (2 atoms): 120 s on 8 vCPUs (AMD EPYC).", "rough r²SCAN relaxations of a search, in our DFT code (180 atoms): 62 s on 8 vCPUs (AMD EPYC).", "single points in HSE06, DD-PBE0, HISS, with the search for lower states, in our DFT code (180 atoms): 54 s on one H200.", "HSE06 relaxation and single point, in our DFT code (180 atoms): 27 s on one H200.", "single points in r²SCAN, HSE06, DD-PBE0, HISS, with the search for lower states, in our DFT code (180 atoms): 147 s on one H200.", "single points in HSE06, with the search for lower states, in our DFT code (180 atoms): 38 s on one H200."]}